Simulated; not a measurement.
{"formula": "TiNi4Ir", "space_group": "C2/m", "property": "magnetic ground state among collinear orders", "method": {"name": "r²SCAN", "program": "dft", "known_error": "On metals of V to Ni other than oxides and halides in our tests, it told rightly whether a magnet has a net moment or is an antiferromagnet in 82 of 96, made strong magnets' net moments 14% too large on average, and gave moments to 13 of 22 that have no magnetic order. Its competing phases and elements may have used any of our builds. Put on one zero, their energies agreed within 0.13 meV per atom in nine of ten, but about one magnetic run in fifty ended in another state."}, "notes": ["The moments are spins alone, and a site's is that within a sphere whose radius is about 0.4 of its atom's shortest bond.", "A label such as Ni1 counts that element's sites, in the structure's order.", "The values with spin–orbit coupling rest on a further run, with no atom moved and the spins started along c. All the others leave it out.", "The polarisation is averaged over about 0.1 eV.", "Moments that are too large can reverse the polarisation's sign, as they do in iron.", "In our tests r²SCAN made most magnetic metals' net moments too large, a few by over half. A weak moment can be several times too large, and even a large one may not be real."], "caution": "Some of these results are doubtful; see the notes after them.", "values": {"magnetic_order": "ferromagnetic", "kind_of_order_is_decided_in_this_method": false, "net_moment_μB_per_formula_unit": 0.58, "magnetisation_T": 0.096, "site_moments_μB": {"Ti": -0.06, "Ni1": 0.05, "Ni2": 0.22, "Ir": 0.17}, "spin_polarisation_at_fermi_level_percent": 2, "with_spin_orbit": {"sizes_of_spin_moments_μB": {"Ni": 0.0, "Ir": 0.0}, "net_spin_moment_μB_per_formula_unit": 0.0}, "without_it_on_the_same_k_points": {"sizes_of_spin_moments_μB": {"Ni": {"from": 0.06, "to": 0.23}, "Ir": 0.19}, "net_spin_moment_μB_per_formula_unit": 0.63}, "list_of_orders": [{"order": "parallel spins", "energy_meV_per_magnetic_atom": 0}, {"order": "no moments", "energy_meV_per_magnetic_atom": 0.3}]}, "structure": {"cell": {"a": 4.424, "b": 7.673, "c": 4.397, "beta": 108.63}, "sites": [["Ti", "2a", 0, 0, 0], ["Ni", "4g", 0, 0.3327, 0], ["Ni", "4h", 0, 0.1723, 0.5], ["Ir", "2d", 0, 0.5, 0.5]], "relaxed_in": "r²SCAN", "starting_structure": "a calculated one from the Alexandria database"}, "ground_state": {"method": "r²SCAN", "program": "dft", "energy_above_hull_meV_per_atom": 83}, "notes_on_the_results": {"notes": ["By their coarse meshes of k-points, the list's energies can be several meV off.", "The magnetic order is undecided, since the lowest states are too close to rank with confidence. One of them has no moments, and the values are for another. DFT often gives a metal weak moments that the real one lacks, so this one's may not be real.", "This is the lowest state found from 15 collinear starts. The list's distances and energies, per magnetic atom, are from rougher runs with fewer k-points, on the structure relaxed from parallel spins. With the two compared states relaxed and with the full k-points, the best other state lies 0.4 meV per magnetic atom higher. The atoms that count as magnetic here are half of the Ni and all of the Ir.", "Its states at the Fermi level have no value with spin–orbit coupling, since the ground state and the further runs with it and without it don't all have the same net moment, which may or may not be the coupling's doing.", "The moments vanish in a run with spin–orbit coupling, so the magnetic order that is given may exist only without it."]}}